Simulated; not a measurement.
{"formula": "CsCdAuSe2", "space_group": "Cmme", "property": "effective masses", "method": {"name": "r²SCAN+rVV10 without spin–orbit coupling or phonons, as the bare bands' conductivity masses, averaged over each edge's carriers at 300 K", "program": "Our DFT code and BoltzTraP2 26.3.1", "known_error": "In our tests against HSE06 with spin–orbit coupling, r²SCAN's mean masses were 8% off for the electrons of 12 semiconductors and 13% off for the holes of nine, which were mostly too light."}, "notes": ["A carrier's mass is the harmonic mean over directions.", "The distance to the next band is the least at one k-point, among the states within 0.1 eV of the edge.", "Spin–orbit coupling on its heavy atoms can change the masses markedly.", "Coordinates of k are in the reciprocal axes of the conventional cell.", "The remaining notes are on the crystal's structure and ground state.", "The gap in r²SCAN+rVV10 is typically 20 to 30% too narrow, by our tests."], "structure": {"cell": {"a": 6.638, "b": 14.254, "c": 6.362}, "sites": [["Cs", "4g", 0, 0.25, 0.2735], ["Cd", "4a", 0.25, 0, 0], ["Au", "4d", 0, 0, 0.5], ["Se", "8m", 0, 0.114, 0.7846]], "relaxed_in": "r²SCAN+rVV10", "starting_structure": "a calculated one, made by putting other elements into a structure from the Materials Project or the Crystallography Open Database and relaxing it with the learned potential PET-OMat"}, "values": {"electron_mass_mₑ": 0.37, "electron_masses_by_direction_mₑ": {"along b": 0.23, "along a": 0.39, "along c": 0.91}, "electron_density_of_states_mass_mₑ": 0.43, "effective_density_of_conduction_states_at_300_K_per_cm3": 7e+18, "conduction_bottom_at": "Γ", "distance_to_the_next_conduction_band_eV": 0.34, "hole_mass_mₑ": 0.79, "hole_masses_by_direction_mₑ": {"along b": 0.57, "along c": 0.84, "along a": 1.1}, "hole_density_of_states_mass_mₑ": 1.2, "effective_density_of_valence_states_at_300_K_per_cm3": 3.3e+19, "valence_top_at": "zone-boundary point k = (0, 0, 0.5)", "distance_to_the_next_valence_band_eV": 0.11}, "ground_state": {"method": "r²SCAN+rVV10", "program": "our DFT code", "energy_above_hull_meV_per_atom": 0, "magnetic_order": "none"}, "repeats": [{"of": "a calculation of effective masses", "report": ["Carrier masses, on the structure that our DFT code relaxed, by BoltzTraP2 on VASP's bands in r²SCAN+rVV10 without spin–orbit coupling, whose gap is 2.24 eV. They are averaged over the carriers in all of a band edge's valleys at 300 K, with one relaxation time. Below, k is in the reciprocal axes of the conventional cell.", "Electrons, whose edge lies at Γ: 0.22 mₑ along b, 0.39 along a and 0.84 along c, with a harmonic mean of 0.36. Their density-of-states mass, with all bands and valleys, is 0.41 mₑ. At the edge's own wavevector, the next band lies 0.40 eV higher. Among the states within 0.1 eV of the edge, that vertical distance falls to about 0.36 eV.", "Holes, whose edge lies at the zone-boundary point k = (0, 0, 0.5): 0.57 mₑ along b, 0.83 along c and 1.24 along a, with a harmonic mean of 0.80. Their density-of-states mass, with all bands and valleys, is 1.25 mₑ. At the edge's own wavevector, the next band lies 0.19 eV lower. Among the states within 0.1 eV of the edge, that vertical distance falls to about 0.10 eV.", "Each run chooses its own uniform k-mesh, which here has 200 points, so part of any difference from another run may be the mesh's."], "run_times": {"this_calculation": ["BoltzTraP2, band interpolation and Boltzmann transport (10 atoms, 5 bands, 603 irreducible k-points): 19 s on 4 vCPUs (AMD EPYC)."]}}], "run_times": {"this_property": ["Our DFT code, r²SCAN+rVV10 single point with band energies (10 atoms, 36 k-points, bands at 42 k-points): 18 s on 4 vCPUs (Intel Xeon).", "Our DFT code, r²SCAN+rVV10 single point with band energies, 5 runs (10 atoms, 36 k-points): from 9 s (bands at 137 k-points) to 19 s (bands at 226 k-points) on 16 vCPUs, summing to 69 s.", "BoltzTraP2, band interpolation and Boltzmann transport (10 atoms, 5 bands, 613 irreducible k-points): 17 s on 4 vCPUs (AMD EPYC).", "Together these used 21 vCPU-minutes."]}}